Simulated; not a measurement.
{"formula": "Hf13S24", "space_group": "P-1", "property": "surface energy and work function", "of": {"face": "(1 0 0)", "terminations": ["3 S, with 3 Hf at 0.31 Å, 3 S at 0.62 Å, 3 S at 2.16 Å and 3 Hf at 2.47 Å beneath it as cut", "3 S, with 3 Hf at 0.31 Å and 3 S at 0.68 Å beneath it as cut"]}, "method": {"name": "r²SCAN on a slab", "program": "dft", "known_error": "In our r²SCAN tests, work functions were 0.2 eV too low on average and up to 0.7 (37 faces of 16 crystals), and five elements' mean surface energies within 21% of measurement; compounds' are untested."}, "notes": ["The surface stress is rough: in our test on one face of a metal, it went from 0.8 to 1.9 N/m with the mesh and the thickness.", "The cut breaks 6.3 Hf–S (2.50 to 2.64 Å) bonds per nm², for the two new faces together.", "The slab's two sides differ, so its energy and stress are their means, and any pair of numbers is in the order of the terminations.", "The slab is bare and stoichiometric. A learned potential (PET-OMat) chose its cut and starting positions, from which r²SCAN relaxed it, with its middle held. A reconstruction may have been missed, and no other thickness was tried.", "The values leave out spin–orbit coupling."], "values": {"mean_surface_energy_J_per_m2": 0.48, "work_function_eV": [4.73, 4.34], "mean_tensile_surface_stress_averaged_over_directions_N_per_m": 0.4, "outer_atoms_move_out_from_slab_middle_A": [{"S": -0.03}, {"S": -0.02}]}, "structure": {"cell": {"a": 9.435, "b": 9.437, "c": 10.882, "alpha": 67.35, "beta": 67.32, "gamma": 83.54}, "sites": [["Hf", "1a", 0, 0, 0], ["Hf", "1c", 0, 0.5, 0], ["Hf", "1d", 0.5, 0, 0], ["Hf", "2i", 0.0046, 0.5028, 0.6609], ["Hf", "2i", 0.248, 0.2572, 0.1674], ["Hf", "2i", 0.2491, 0.2549, 0.4966], ["Hf", "2i", 0.2582, 0.2581, 0.8282], ["Hf", "2i", 0.4919, 0.0015, 0.3343], ["S", "2i", 0.038, 0.7046, 0.4177], ["S", "2i", 0.0402, 0.708, 0.0842], ["S", "2i", 0.0373, 0.7016, 0.7541], ["S", "2i", 0.2084, 0.043, 0.0826], ["S", "2i", 0.2102, 0.0428, 0.7503], ["S", "2i", 0.2102, 0.0488, 0.4133], ["S", "2i", 0.2859, 0.4567, 0.2529], ["S", "2i", 0.2877, 0.4568, 0.9196], ["S", "2i", 0.2896, 0.4566, 0.5833], ["S", "2i", 0.4599, 0.7966, 0.2477], ["S", "2i", 0.4672, 0.7985, 0.5772], ["S", "2i", 0.4663, 0.7978, 0.9133]], "relaxed_in": "r²SCAN", "starting_structure": "a guess, made by putting other elements into another crystal's structure, and relaxing or resizing it with learned potentials", "slab": {"atoms": 74, "thickness_A": 17.4, "surface_cell": {"a": 9.44, "b": 10.88, "gamma": 67.4}}}, "ground_state": {"method": "r²SCAN", "program": "dft", "energy_above_hull_meV_per_atom": 13, "magnetic_order": "none"}, "notes_on_the_results": {"notes": ["The remaining notes are on the crystal's structure and ground state.", "The ground state's Fermi level lies about 0.6 eV above a gap of about 1.2 eV, with 4 electrons between them for every 37 atoms."]}, "run_times": {"this_property": ["The learned potential PET-OMat, first guess at the structure, which DFT may not use (37 atoms): 6 s on 4 vCPUs (AMD EPYC).", "The learned potential PET-OMat, screening and relaxations of candidate slabs, 4 runs: from 39 s (at most 112 atoms, 1 face) to 2.9 min (at most 112 atoms, 13 faces) on 16 vCPUs, summing to 6.4 min.", "r²SCAN relaxation in a fixed cell, 3 runs (74 atoms, cell with vacuum): from 3.3 min (16 k-points, 9 steps) to 6.5 min (16 k-points, 6 steps) on 16 vCPUs, summing to 15 min.", "r²SCAN single point, 6 runs: from 1.7 min (37 atoms, 275 k-points) to 5.3 min (74 atoms, 25 k-points, cell with vacuum) on 16 vCPUs, summing to 20 min.", "Together these used 11 vCPU-hours.", "These runs were for 3 cuts of its faces together."]}}